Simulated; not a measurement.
{"formula": "Sr2CaLaIr", "space_group": "P4/mmm", "property": "electric field gradients and quadrupole couplings", "method": {"name": "r²SCAN", "program": "dft", "known_error": "These runs use's own PAW data, which differ from the ground state's."}, "notes": ["The gradients are for atoms at rest. Vzz is the tensor's principal value of largest size. A coupling is the size of eQVzz/h, for the isotope's tabulated quadrupole moment Q (Stone, IAEA, INDC(NDS)-0833, 2021).", "Spin–orbit coupling is left out, which can move the gradients at and beside Ir. In our tests it moved some heavy elements' by next to nothing, and Bi's in Bi₂Se₃ by over half."], "caution": "Some of these results are doubtful; see the notes after them.", "structure": {"cell": {"a": 6.064, "c": 5.506}, "sites": [["Sr", "2e", 0, 0.5, 0.5], ["Ca", "1a", 0, 0, 0], ["La", "1c", 0.5, 0.5, 0], ["Ir", "1d", 0.5, 0.5, 0.5]], "relaxed_in": "r²SCAN", "starting_structure": "a calculated one from the Alexandria database"}, "values": {"sites": {"Sr": {"Vzz_1e21_V_per_m2": -8.67, "asymmetry": 0.07, "isotope": "87Sr", "quadrupole_coupling_size_MHz": 63.9, "highest_NQR_line_MHz": 10.7}, "Ca": {"Vzz_1e21_V_per_m2": 0.65, "asymmetry": 0.0, "isotope": "43Ca", "quadrupole_coupling_size_MHz": 0.642, "highest_NQR_line_MHz": 0.137}, "La": {"Vzz_1e21_V_per_m2": -7.64, "asymmetry": 0.0, "isotope": "139La", "quadrupole_coupling_size_MHz": 38.0, "highest_NQR_line_MHz": 8.15}, "Ir": {"Vzz_1e21_V_per_m2": 20.6, "asymmetry": 0.0, "Vzz_axis": "along c (towards a neighbouring La)", "isotope": "191Ir", "quadrupole_coupling_size_MHz": 405, "highest_NQR_line_MHz": 203}}}, "ground_state": {"method": "r²SCAN", "program": "dft", "energy_above_hull_meV_per_atom": null, "magnetic_order": null}, "notes_on_the_results": {"notes": ["By Löwdin's projections in the DFT code, Ir's d orbitals hold 8.23 electrons, and dxy + dx²−y² − (dxz + dyz)/2 − dz² is +0.21, with z along the axis of Vzz. These counts move charge from anions to cations, so they compare only between sites with like neighbours, and to about 0.03 electron. A positive imbalance makes Vzz more positive, but uneven p orbitals, which aren't counted, often outweigh it.", "The gradient at Ir is less sure than the known error says.", "At Sr, Ca and La, a coarser mesh of k-points may change the gradient by up to a quarter, or by 0.04 × 10²¹ V/m² where it is small.", "The remaining notes are on the crystal's structure and ground state.", "We don't give the energy above the hull, which is in doubt."]}, "run_times": {"this_property": ["r²SCAN single point with electric field gradients (5 atoms, 1,960 k-points): 87 s on 4 vCPUs (Intel Xeon).", "r²SCAN single point with electric field gradients on a coarser k-mesh as a check (5 atoms, 972 k-points): 23 s on 4 vCPUs (Intel Xeon).", "r²SCAN single point (5 atoms, 432 k-points): 20 s on 4 vCPUs (Intel Xeon).", "Together these used 8.7 vCPU-minutes."]}}